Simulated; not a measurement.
{"formula": "Ba8Sn4S15", "space_group": "Pca2_1", "property": "a calculation that gave no result", "of": "relaxed structure and ground state", "method": {"name": "optB88-vdW", "program": "VASP 6.6.1", "in_general": "The crystal is relaxed with density functional theory in VASP, a plane-wave PAW code, using optB88-vdW, a nonlocal van der Waals functional, with spin. DFT starts from a learned potential's guess (PET-MAD or PET-OMat) where that lies near the starting structure, and from the starting structure too where the guess goes far. A few collinear magnetic orders are tried wherever a moment survives, and the relaxation keeps the starting symmetry unless such an order lowers it. All this is at 0 K, for perfectly ordered crystals, without zero-point energy, spin–orbit coupling or a Hubbard U. VASP gives the energies, forces and stresses, and our own optimiser moves the atoms and the cell, with the stress corrected for the finite cutoff."}, "notes": ["Its times may leave out other runs that it had begun."], "structure": {"relaxed_in": null, "starting_structure": "a measured one from the Crystallography Open Database", "before_relaxation": {"space_group": "Pca2_1", "cell": {"a": 28.715, "b": 8.508, "c": 25.367}, "sites": [["Ba", "4a", 0.0126, 0.155, 0], ["Ba", "4a", 0.0182, 0.5545, 0.1428], ["Ba", "4a", 0.0201, 0.0617, 0.3128], ["Ba", "4a", 0.0239, 0.3533, 0.4631], ["Ba", "4a", 0.1069, 0.7438, 0.3759], ["Ba", "4a", 0.1172, 0.7947, 0.7213], ["Ba", "4a", 0.1237, 0.4208, 0.9069], ["Ba", "4a", 0.1281, 0.292, 0.7212], ["Ba", "4a", 0.1313, 0.9082, 0.1941], ["Ba", "4a", 0.1314, 0.9448, 0.5412], ["Ba", "4a", 0.1374, 0.394, 0.2546], ["Ba", "4a", 0.1377, 0.7536, 0.0368], ["Ba", "4a", 0.2237, 0.5648, 0.4554], ["Ba", "4a", 0.225, 0.084, 0.9904], ["Ba", "4a", 0.242, 0.4481, 0.1246], ["Ba", "4a", 0.248, 0.9487, 0.3218], ["Sn", "4a", 0.0038, 0.0591, 0.1528], ["Sn", "4a", 0.0069, 0.5638, 0.306], ["Sn", "4a", 0.1179, 0.3267, 0.0725], ["Sn", "4a", 0.122, 0.9118, 0.8902], ["Sn", "4a", 0.1266, 0.4293, 0.5622], ["Sn", "4a", 0.1437, 0.1656, 0.403], ["Sn", "4a", 0.2374, 0.4333, 0.8101], ["Sn", "4a", 0.2435, 0.9207, 0.6379], ["S", "4a", 0.019, 0.2703, 0.8754], ["S", "4a", 0.0418, 0.0651, 0.7185], ["S", "4a", 0.0433, 0.7652, 0.6038], ["S", "4a", 0.0449, 0.5318, 0.7425], ["S", "4a", 0.049, 0.8962, 0.0959], ["S", "4a", 0.0572, 0.7427, 0.8804], ["S", "4a", 0.0585, 0.493, 0.0175], ["S", "4a", 0.0601, 0.207, 0.201], ["S", "4a", 0.0618, 0.3917, 0.348], ["S", "4a", 0.0639, 0.257, 0.5784], ["S", "4a", 0.0655, 0.0273, 0.4373], ["S", "4a", 0.0646, 0.71, 0.2578], ["S", "4a", 0.1063, 0.6027, 0.4906], ["S", "4a", 0.114, 0.0793, 0.9661], ["S", "4a", 0.1334, 0.5503, 0.1401], ["S", "4a", 0.1372, 0.0476, 0.3097], ["S", "4a", 0.143, 0.0451, 0.8121], ["S", "4a", 0.154, 0.5554, 0.6393], ["S", "4a", 0.1642, 0.5537, 0.7987], ["S", "4a", 0.1698, 0.037, 0.6505], ["S", "4a", 0.1839, 0.4257, 0.015], ["S", "4a", 0.1883, 0.7699, 0.9224], ["S", "4a", 0.1893, 0.9266, 0.4327], ["S", "4a", 0.1919, 0.2851, 0.5299], ["S", "4a", 0.1932, 0.0919, 0.1142], ["S", "4a", 0.199, 0.6047, 0.3312], ["S", "4a", 0.2326, 0.2789, 0.8884], ["S", "4a", 0.235, 0.7611, 0.2101], ["S", "4a", 0.2425, 0.7746, 0.5566], ["S", "4a", 0.2443, 0.267, 0.2382]]}}, "notes_on_the_results": {"notes": ["It was stopped before it finished."]}, "run_times": {"this_calculation": ["The learned potential PET-MAD, first guess at the structure, which DFT may not use (216 atoms): 28 s on 4 vCPUs (Intel Xeon).", "VASP, optB88-vdW single point (216 atoms, 3 k-points, spin-polarised, light settings): 4.6 h on 32 vCPUs (AMD EPYC).", "The learned potential PET-OMat, finite-difference Hessian to precondition DFT's relaxation (216 atoms): 3.0 min on 4 vCPUs (AMD EPYC).", "VASP, optB88-vdW relaxation, unfinished (216 atoms, 3 k-points): 10 h on 32 vCPUs (AMD EPYC).", "Together these used 468 vCPU-hours."]}}